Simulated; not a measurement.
{"formula": "Eu2W3O12", "space_group": "C2/c", "property": "surface energy and band edges", "of": {"face": "(0 0 1)", "termination": "O, with WO at 0.12 Å beneath it as cut"}, "method": {"name": "r²SCAN on a slab, with HSE06 for the band edges that are marked so", "program": "dft", "known_error": "Magnets with a gap are untested, and on ten faces of other crystals ionisation energies were on average 0.8 eV too low in r²SCAN and 0.4 eV off in HSE06, and up to 1.7 and 1.1 too low."}, "notes": ["The slab was started in the crystal's magnetic order, and no other was tried at the face.", "Its f electrons can settle in other orbitals than the crystal's, which isn't checked directly. In our tests that moved a metal's surface energy by about 0.1 J/m², and made an oxide's far too high.", "The band edges are the crystal's own, and leave out the face's states in the gap.", "The moments are sizes, for each element's outermost atoms, however deep those lie. Each is within a sphere whose radius is about 0.4 of its atom's shortest bond, so a change in that bond at the face changes the value by that alone.", "The cut breaks 9.1 Eu–O (2.45 to 2.46 Å) and 9.1 W–O (1.75 to 2.19 Å) bonds per nm², for the two new faces together.", "The slab's atoms weren't shaken in DFT, so any distortion that orders the orbitals at the face may have been missed. In our tests with a U on six faces whose ions have a choice of orbitals, shaking lowered two surface energies, by 12 and 23%.", "The slab is bare and stoichiometric. A learned potential (PET-OMat) chose its cut and starting positions, from which r²SCAN relaxed it, with its middle held. A reconstruction may have been missed.", "The values leave out spin–orbit coupling.", "The remaining notes are on the crystal's structure and ground state.", "r²SCAN puts Eu's filled 4f levels too high, which narrows the gap of a compound of divalent Eu or closes it, and its volume can be 5% too small. It also binds trivalent Eu too weakly, by about 0.6 eV for each Eu atom beyond its usual error, in our test against measurement.", "Beside the open 4f shell of trivalent Ce, Eu or Yb, the gap in r²SCAN usually opens at the 4f levels, and was 4 to 8 times too narrow in our tests on five oxides.", "r²SCAN can choose the wrong magnetic order, or give one to a crystal that really has none."], "caution": "Some of these results are doubtful; see the notes after them.", "values": {"surface_energy_J_per_m2": 0.72, "ionisation_energy_eV": 7.61, "electron_affinity_eV": 6.98, "ionisation_energy_hse06_eV": 8.52, "electron_affinity_hse06_eV": 5.22, "gap_at_face_eV": 0.5, "empty_surface_states_below_conduction_bottom_eV": 0.13, "tensile_surface_stress_averaged_over_directions_N_per_m": 1.3, "outer_atoms_move_out_from_slab_middle_A": {"O": 0.06}, "moment_within_spheres_of_topmost_atoms_μB": {"Eu": 5.98}, "their_moment_within_spheres_in_the_crystal_μB": {"Eu": 5.95}}, "structure": {"cell": {"a": 7.68, "b": 11.411, "c": 11.499, "beta": 109.36}, "sites": [["Eu", "8f", 0.1642, 0.1234, 0.0926], ["W", "4e", 0, 0.8679, 0.25], ["W", "8f", 0.1458, 0.3926, 0.5542], ["O", "8f", 0.0552, 0.2833, 0.444], ["O", "8f", 0.0568, 0.4642, 0.9204], ["O", "8f", 0.1256, 0.2106, 0.8896], ["O", "8f", 0.1375, 0.0453, 0.456], ["O", "8f", 0.1675, 0.0424, 0.7209], ["O", "8f", 0.2262, 0.3183, 0.6986]], "relaxed_in": "r²SCAN", "starting_structure": "a measured one from the Crystallography Open Database", "slab": {"atoms": 68, "thickness_A": 21.7, "surface_cell": {"a": 6.88, "b": 6.88, "gamma": 112.1}}}, "ground_state": {"method": "r²SCAN", "program": "dft", "energy_above_hull_meV_per_atom": 0, "magnetic_order": "ferromagnetic", "kind_of_order_is_decided_in_this_method": false}, "notes_on_the_results": {"notes": ["Relaxing forms new W–O bonds of 1.72 Å in place of severed ones.", "It moves O atoms by up to 2.3 Å, so the values are of a face that has rearranged, and may no longer end as it was cut.", "The surface stress isn't converged with thickness: a thinner slab gives 1.0 N/m.", "The remaining notes are on the crystal's structure and ground state.", "Its Eu has a moment of about 6 μB, which marks it as trivalent, or nearly so. The real trivalent ion has no moment in its ground state, since its orbital moment, which is left out here, cancels its spin. r²SCAN also puts its one empty majority-spin 4f level at or just above the Fermi level, which closes any real gap or makes it far too narrow.", "The magnetic order is undecided, since the lowest states are too close to rank with confidence."]}, "run_times": {"this_property": ["The learned potential PET-OMat, first guess at the structure, which DFT may not use (34 atoms): 9 s on 4 vCPUs (AMD EPYC).", "The learned potential PET-OMat, screening and relaxations of candidate slabs, 4 runs: from 3.8 min (at most 96 atoms, 1 face) to 32 min (at most 200 atoms, 13 faces) on 16 vCPUs (AMD EPYC), summing to 51 min.", "r²SCAN relaxation in a fixed cell, 5 runs (spin-polarised, cell with vacuum): from 91 s (68 atoms, 6 k-points, 6 steps) to 4.7 min (68 atoms, 8 k-points, 9 steps) on 16 vCPUs (Intel Xeon), summing to 18 min.", "r²SCAN single point, 10 runs (spin-polarised): from 46 s (34 atoms, 9 k-points, cell with vacuum) to 3.4 min (68 atoms, 15 k-points, cell with vacuum) on 16 vCPUs (Intel Xeon), summing to 19 min.", "r²SCAN single point with band energies, 4 runs (spin-polarised): from 25 s (34 atoms, 18 k-points, bands at 1 k-point) to 5.7 min (68 atoms, 25 k-points, bands at 20 k-points, cell with vacuum) on 16 vCPUs (Intel Xeon), summing to 12 min.", "HSE06 single point with band energies (34 atoms, 18 k-points, bands at 3 k-points, spin-polarised): 3.0 min on 16 vCPUs (Intel Xeon).", "HSE06 single point, 2 runs (spin-polarised, cell with vacuum): 4.4 min (34 atoms, 9 k-points) and 14 min (68 atoms, 6 k-points) on 16 vCPUs (Intel Xeon).", "Together these used 32 vCPU-hours.", "These runs were for 3 cuts of its faces together."]}}